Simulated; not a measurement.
{"material": "amorphous SiO₂/largely crystalline HfO₂ with an oxide layer of Ba, at 3.6×10¹⁴ cations/cm²", "family": "thinner and thicker dipole layers between amorphous silica and largely crystalline hafnia", "design": {"dopant": "Ba", "codopant": null, "share": 50, "cations": 4}, "added_cations_1e14_per_cm2": {"Ba": 3.63}, "method": "Learned potentials made this structure. NEP89 quenched the two films, and PET-MAD relaxed them, and then, with every mass set to 25 u, melted the middle of the stack at 5000 K, held it at 3200 K for 4.5 ps, cooled it to 1400 K in 9 ps and then to 100 K, and relaxed it. r²SCAN at 500 eV (PAW, Γ point, dipole correction) then relaxed it for up to 12 steps, towards 0.12 eV/Å. Atoms tagged 0 stayed where the potentials put them, and those tagged 2 moved as one body. The undoped stacks' and crystalline oxides' values were calculated beforehand in the DFT code, with the same PAW files. A threshold shift is the vacuum step of a blank, which is the same stack with a layer of HfO₂, less this stack's. The blank's layer has as many cations as this one. What HSE06 adds to the blank is taken from a blank with eight. No cell was tested for whether bonds still join the silica to the hafnia.", "check_against_measurements": "At this dose the method failed its check. With La, Al and Y, mean shifts from the blank were 0.165 V off, where predicting no shift gives 0.166, though the three came out in the measured order. From the stack with no layer, which wasn't the check's zero, they were 0.05 V off. The measured values were interpolated or scaled from other doses, and the other elements and quantities are unchecked at this one. No measured shift was compared for Ba.", "limits": "There is no silicon channel, gate metal or fixed charge, and the layer was put at the interface by hand. The potentials have no explicit long-range electrostatics. PET-MAD's energies favour large dipoles more than r²SCAN's do, so it probably exaggerates differences between layers. The slab's free faces can set its gap. The melt's height is fixed by an assumed volume for each oxide, which the added thickness mostly repeats.", "note": "This is one small glass. Its step scatters from glass to glass by 0.6 to 1.2 V, depending on the layer, so only the mean of many is a prediction. A state's shares are as the DFT code divides it among the atoms, and another division would give other shares.", "zero_of_the_shifts": "The blank only adds HfO₂ to HfO₂, which should shift nothing, yet its vacuum step lies 0.21 ± 0.05 V from that of the stack with no layer, for an unknown cause. So the zero of these shifts is unsure by about that much, and those from the blank were mostly more negative than the measured ones.", "threshold_shift_of_all_cells_V": {"mean": -0.871, "standard_error": 0.087, "cells": 127, "mean_from_the_stack_with_no_layer": -0.658}, "r2SCAN": {"vacuum_step_hafnia_less_silica_eV": -1.018, "slab_gap_eV": 3.745, "highest_filled_state_shares": {"O": 0.94, "Si": 0.04, "Hf": 0.0, "Ba": 0.01}, "lowest_empty_state_shares": {"O": 0.45, "Si": 0.01, "Hf": 0.51, "Ba": 0.03}, "threshold_shift_V": -0.65, "largest_force_left_eV_per_angstrom": 0.112, "dopants": {"Ba": {"effective_coordination_number": 6.52, "oxygen_bond_angstrom": 2.795, "share_of_its_oxygens_on_Si": 0.48, "share_of_its_oxygens_on_Hf": 0.74}}, "Si_O_Si_bridges": 43, "oxygens_on_one_Si": 10, "O_O_bonds": 0}, "structure_from_the_learned_potentials": {"cell_angstrom": [10.5, 10.5, 28.0], "elements": "O O O Si O O Si O O Si Si Si O O Si Si O Si O Si O Si Si Si O O Si O Si O O O Si Si O O Si O O Si O O Si O O O O O O O O O O Si O Si Si O O Si O O O O O O O O Si O O O O O O O Hf Hf Hf Hf Hf Hf O Hf O Hf O O O O Hf O Hf O O O Hf O O Hf O O O O O O Hf Hf O O O O Hf Hf O O O O O O O O O O Hf O O O O O Hf Hf Hf Hf O Hf O Hf O O O O O Hf O O Ba O Ba O Ba Ba", "tags": "10010000100000111011110111110010001010000100001011110011000110000111010121122221211111121222112222112211111121212121211121222121221122221212122111111111", "positions_angstrom": [[1.528, 10.066, 13.1], [1.394, 6.51, 7.441], [8.62, 4.161, 5.184], [0.566, 6.701, 11.014], [8.257, 10.079, 8.724], [5.277, 7.773, 5.656], [3.845, 8.242, 6.224], [9.301, 0.424, 6.622], [5.435, 8.029, 10.273], [4.896, 7.31, 8.934], [1.675, 0.043, 8.81], [8.517, 4.153, 8.312], [9.757, 8.275, 7.355], [2.667, 0.768, 7.773], [8.335, 10.235, 10.406], [6.944, 2.582, 11.064], [5.613, 2.632, 12.01], [6.628, 7.547, 6.51], [4.15, 5.994, 9.55], [1.985, 9.308, 11.712], [4.227, 1.764, 9.981], [6.512, 7.818, 11.463], [4.367, 3.67, 6.227], [5.027, 6.419, 13.588], [9.795, 10.378, 10.942], [0.826, 8.132, 11.666], [8.401, 5.253, 11.177], [3.456, 8.813, 11.935], [2.022, 5.938, 6.059], [6.277, 7.185, 8.077], [7.535, 9.04, 11.236], [3.202, 4.806, 6.092], [3.911, 0.792, 6.762], [8.727, 9.536, 7.273], [6.464, 2.913, 9.539], [3.847, 7.892, 7.828], [8.178, 9.173, 15.668], [3.892, 2.138, 5.804], [4.679, 3.568, 7.816], [0.535, 7.675, 8.162], [0.061, 2.708, 6.353], [8.008, 3.71, 11.674], [7.195, 4.681, 5.854], [7.486, 8.92, 6.442], [1.434, 8.998, 8.406], [0.747, 5.16, 5.342], [5.788, 7.802, 12.961], [3.81, 9.864, 5.981], [0.031, 6.972, 9.521], [7.551, 1.1, 10.993], [7.651, 7.652, 15.835], [9.883, 5.743, 11.712], [7.202, 4.192, 7.392], [10.064, 4.243, 6.004], [7.308, 6.386, 11.492], [3.52, 5.473, 10.951], [5.148, 2.332, 8.745], [7.341, 6.294, 5.793], [0.371, 0.977, 8.608], [4.053, 2.507, 11.432], [1.96, 10.433, 10.431], [2.702, 7.331, 5.469], [9.688, 4.899, 7.455], [8.979, 2.593, 8.429], [5.714, 4.137, 5.376], [1.98, 5.931, 11.11], [3.365, 3.877, 10.918], [8.41, 5.054, 9.6], [9.943, 1.676, 7.477], [4.532, 5.695, 12.202], [5.21, 1.019, 7.758], [2.928, 7.593, 18.33], [10.01, 1.01, 22.816], [1.641, 7.834, 15.671], [1.126, 10.011, 17.155], [1.261, 3.403, 20.8], [3.013, 4.82, 21.281], [1.261, 2.157, 22.388], [8.267, 7.402, 22.391], [1.02, 9.699, 15.025], [6.513, 4.821, 21.281], [6.373, 6.254, 16.554], [9.98, 9.744, 19.299], [6.798, 0.585, 17.436], [1.132, 2.147, 17.655], [2.867, 0.702, 17.418], [9.967, 4.384, 18.997], [8.272, 8.651, 20.808], [8.427, 9.713, 17.236], [1.262, 5.93, 21.001], [10.014, 10.066, 21.294], [1.264, 8.652, 20.808], [8.05, 3.671, 18.499], [9.601, 8.929, 14.948], [10.017, 8.698, 22.77], [3.012, 8.7, 22.764], [8.262, 2.155, 22.386], [3.01, 3.453, 22.756], [6.108, 5.724, 14.568], [8.411, 8.393, 18.77], [10.011, 3.451, 22.761], [4.762, 0.682, 20.997], [10.37, 0.876, 14.755], [4.696, 5.098, 17.029], [6.493, 4.733, 19.215], [10.067, 7.402, 18.214], [4.809, 8.642, 18.492], [3.072, 6.69, 16.455], [4.764, 5.934, 20.993], [6.29, 2.352, 18.302], [6.51, 3.452, 22.752], [3.624, 2.552, 17.476], [3.01, 10.068, 21.29], [4.783, 3.773, 18.57], [3.017, 6.258, 22.809], [6.597, 7.445, 18.425], [8.264, 0.678, 21.002], [8.482, 2.039, 17.259], [3.671, 6.426, 14.494], [3.052, 4.625, 19.246], [3.012, 1.012, 22.812], [6.616, 9.933, 19.11], [1.26, 0.68, 21.003], [4.76, 3.408, 20.797], [6.512, 10.069, 21.289], [4.832, 7.756, 16.629], [6.514, 6.258, 22.808], [2.724, 0.525, 15.448], [8.268, 3.403, 20.8], [8.265, 5.931, 20.997], [10.2, 2.07, 16.222], [1.354, 3.956, 18.477], [4.761, 2.158, 22.382], [4.765, 7.404, 22.387], [10.013, 6.256, 22.813], [10.014, 4.818, 21.285], [7.88, 4.943, 16.989], [1.264, 7.403, 22.392], [0.139, 3.631, 15.248], [6.515, 8.7, 22.761], [2.983, 9.997, 19.123], [4.763, 8.656, 20.805], [6.51, 1.011, 22.81], [1.107, 8.668, 18.647], [4.841, 10.393, 17.312], [3.204, 1.931, 12.646], [4.587, 10.177, 13.672], [7.04, 10.325, 15.387], [0.254, 1.673, 12.17], [1.776, 5.136, 16.918], [9.969, 6.149, 15.659], [2.991, 3.416, 14.938]]}, "structure_after_r2SCAN": {"cell_angstrom": [10.5, 10.5, 28.0], "elements": "O O O Si O O Si O O Si Si Si O O Si Si O Si O Si O Si Si Si O O Si O Si O O O Si Si O O Si O O Si O O Si O O O O O O O O O O Si O Si Si O O Si O O O O O O O O Si O O O O O O O Hf Hf Hf Hf Hf Hf O Hf O Hf O O O O Hf O Hf O O O Hf O O Hf O O O O O O Hf Hf O O O O Hf Hf O O O O O O O O O O Hf O O O O O Hf Hf Hf Hf O Hf O Hf O O O O O Hf O O Ba O Ba O Ba Ba", "tags": "10010000100000111011110111110010001010000100001011110011000110000111010121122221211111121222112222112211111121212121211121222121221122221212122111111111", "positions_angstrom": [[1.404, 10.333, 12.939], [1.394, 6.51, 7.441], [8.62, 4.161, 5.184], [0.496, 6.754, 11.044], [8.257, 10.079, 8.724], [5.277, 7.773, 5.656], [3.845, 8.242, 6.224], [9.301, 0.424, 6.622], [5.399, 8.151, 10.204], [4.896, 7.31, 8.934], [1.675, 0.043, 8.81], [8.517, 4.153, 8.312], [9.757, 8.275, 7.355], [2.667, 0.768, 7.773], [8.39, 10.27, 10.384], [6.943, 2.593, 11.07], [5.596, 2.592, 11.988], [6.628, 7.547, 6.51], [4.104, 6.064, 9.582], [1.907, 9.388, 11.709], [4.187, 1.799, 9.951], [6.48, 7.949, 11.387], [4.367, 3.67, 6.227], [4.809, 6.85, 13.506], [9.869, 10.362, 10.857], [0.778, 8.164, 11.731], [8.302, 5.327, 11.162], [3.353, 8.87, 11.987], [2.022, 5.938, 6.059], [6.277, 7.185, 8.077], [7.586, 9.079, 11.174], [3.202, 4.806, 6.092], [3.911, 0.792, 6.762], [8.727, 9.536, 7.273], [6.465, 2.898, 9.536], [3.847, 7.892, 7.828], [7.883, 9.972, 15.311], [3.892, 2.138, 5.804], [4.679, 3.568, 7.816], [0.535, 7.675, 8.162], [0.061, 2.708, 6.353], [7.923, 3.795, 11.68], [7.195, 4.681, 5.854], [7.486, 8.92, 6.442], [1.434, 8.998, 8.406], [0.747, 5.16, 5.342], [5.705, 8.082, 12.818], [3.81, 9.864, 5.981], [0.033, 7.001, 9.53], [7.668, 1.168, 10.988], [7.331, 8.466, 15.527], [9.764, 5.856, 11.717], [7.202, 4.192, 7.392], [10.064, 4.243, 6.004], [7.181, 6.453, 11.426], [3.451, 5.558, 10.966], [5.148, 2.332, 8.745], [7.341, 6.294, 5.793], [0.371, 0.977, 8.608], [4.044, 2.57, 11.387], [1.982, 10.464, 10.398], [2.702, 7.331, 5.469], [9.688, 4.899, 7.455], [8.979, 2.593, 8.429], [5.714, 4.137, 5.376], [1.87, 5.89, 11.152], [3.452, 3.971, 10.856], [8.402, 5.066, 9.595], [9.943, 1.676, 7.477], [4.356, 5.853, 12.278], [5.21, 1.019, 7.758], [2.699, 8.452, 18.075], [9.753, 1.95, 22.428], [1.374, 8.621, 15.536], [0.828, 10.878, 16.861], [1.004, 4.343, 20.412], [2.756, 5.761, 20.894], [1.004, 3.098, 22.0], [8.01, 8.343, 22.003], [0.739, 10.436, 14.808], [6.256, 5.762, 20.893], [6.152, 7.054, 16.426], [9.725, 10.635, 18.917], [6.532, 1.474, 17.032], [0.83, 2.988, 17.202], [2.571, 1.576, 17.065], [9.723, 5.226, 18.636], [8.015, 9.592, 20.421], [8.157, 10.586, 16.842], [1.006, 6.871, 20.613], [9.757, 11.007, 20.906], [1.007, 9.592, 20.42], [7.812, 4.515, 18.137], [9.316, 9.718, 14.619], [9.76, 9.639, 22.383], [2.755, 9.641, 22.376], [8.005, 3.096, 21.998], [2.753, 4.393, 22.369], [5.845, 6.221, 14.558], [8.164, 9.31, 18.407], [9.754, 4.392, 22.374], [4.504, 1.622, 20.61], [10.23, 1.661, 14.316], [4.406, 6.018, 16.836], [6.247, 5.625, 18.799], [9.788, 8.272, 17.876], [4.539, 9.561, 18.125], [2.828, 7.444, 16.255], [4.507, 6.875, 20.605], [6.032, 3.223, 17.924], [6.253, 4.392, 22.364], [3.315, 3.434, 17.139], [2.753, 11.009, 20.902], [4.51, 4.606, 18.253], [2.76, 7.198, 22.422], [6.324, 8.36, 18.15], [8.007, 1.619, 20.614], [8.203, 2.919, 16.822], [3.415, 7.057, 14.319], [2.767, 5.49, 18.879], [2.755, 1.952, 22.425], [6.372, 10.87, 18.72], [1.003, 1.62, 20.615], [4.502, 4.349, 20.41], [6.255, 11.01, 20.902], [4.565, 8.627, 16.294], [6.257, 7.199, 22.421], [2.438, 1.284, 15.142], [8.011, 4.343, 20.412], [8.008, 6.872, 20.61], [9.91, 2.877, 15.764], [1.091, 4.753, 18.117], [4.504, 3.098, 21.994], [4.508, 8.345, 22.0], [9.756, 7.197, 22.426], [9.757, 5.758, 20.898], [7.751, 5.834, 16.686], [1.007, 8.344, 22.004], [-0.121, 4.441, 14.843], [6.258, 9.641, 22.374], [2.751, 10.897, 18.752], [4.506, 9.597, 20.418], [6.253, 1.952, 22.422], [0.845, 9.496, 18.292], [4.581, 11.292, 16.9], [3.092, 2.082, 12.541], [4.344, 10.426, 13.799], [6.775, 11.134, 14.977], [0.293, 1.906, 11.716], [1.47, 5.926, 16.566], [9.716, 6.959, 15.252], [2.629, 4.155, 14.515]]}, "run_times": ["melt and quench of 2 cells with the learned potential PET-MAD, 64 runs (152 atoms): 2,449 to 5,325 s each on 4 vCPUs (AMD EPYC, Intel Xeon).", "r²SCAN relaxation, 127 runs (152 atoms): 85 to 1,193 s each on 16 vCPUs (AMD EPYC, Intel Xeon).", "HSE06 single point, 4 runs (152 atoms): 328 to 542 s each on 16 vCPUs (AMD EPYC)."]}